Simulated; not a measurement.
{"formula": "Ag2IF·H2O", "space_group": "P2_1", "property": "Seebeck coefficient against doping and temperature", "of": {"carriers": "electrons"}, "method": {"name": "Boltzmann equation at a constant relaxation time, on r²SCAN's bands with spin–orbit coupling and without rVV10", "program": "The DFT code and BoltzTraP2 26.3.1", "known_error": "In our only tests with gaps over 1 eV in r²SCAN, on three oxides and TiCoSb, whose gaps reach 2.2 eV, it fell short of all 14 measured coefficients, typically by a third."}, "notes": ["BoltzTraP2 interpolated the bands from 243 k-points that symmetry leaves distinct, and misses further points near the edges by about 1 meV.", "Each mass is that of one parabolic band with as many electrons and the same conductivity or Seebeck coefficient.", "The values without an axis are for grains of all orientations side by side. In so low a symmetry the axes are the conductivity's principal ones, which are found anew at each doping and temperature.", "While one sign of carrier conducts, the coefficient depends on how the relaxation time changes with energy, and not on its length. The second set of values has scattering in proportion to the density of states, which in doped crystals missed measurements by more, nearly always falling short, and sometimes had the wrong sign.", "The highest power factor is sought among the dopings of 10¹⁷ to 10²¹ per cm³ that give the coefficient the carriers' own sign, and leave the Fermi level within 0.5 eV of the gap.", "Doping only moves the Fermi level in the static crystal's bands, which is crude at 10²¹ per cm³. Phonon drag and polarons are left out, and whether the crystal can be so doped or so heated isn't calculated.", "The remaining notes are on the crystal's structure and ground state.", "r²SCAN+rVV10 puts Cu's and Ag's filled d levels too high, so such a compound's gap is typically 1 to 2 eV too narrow, and can close."], "caution": "Some of these results are doubtful; see the notes after them.", "structure": {"cell": {"a": 4.644, "b": 7.849, "c": 6.063, "beta": 97.61}, "sites": [["Ag", "2a", 0.0061, 0, 0.2868], ["Ag", "2a", 0.1017, 0.6342, 0.3007], ["O", "2a", 0.2345, 0.9861, 0.9726], ["H", "2a", 0.2818, 0.8639, 0.9545], ["H", "2a", 0.4196, 1.0525, 0.9953], ["I", "2a", 0.3369, 0.2991, 0.4769], ["F", "2a", 0.3086, 0.6642, -0.0289]], "relaxed_in": "r²SCAN+rVV10", "starting_structure": "a calculated one from the Materials Project"}, "values": {"net_doping_per_cm3": [1e+18, 1e+19, 1e+20, 1e+21], "seebeck_coefficient_microvolt_per_K": {"300 K": [-332, -150, -42, null], "600 K": [-423, -231, -82, null], "900 K": [-478, -284, -117, null]}, "seebeck_coefficient_with_scattering_by_density_of_states_microvolt_per_K": {"300 K": [-281, -110, -21, null], "600 K": [-370, -182, -45, null], "900 K": [-422, -229, -70, null]}, "seebeck_coefficient_by_axis_microvolt_per_K": {"best conducting": {"300 K": [-330, -149, -44, null], "600 K": [-421, -229, -85, null], "900 K": [-476, -282, -121, null]}, "second": {"300 K": [-333, -152, -41, null], "600 K": [-425, -234, -80, null], "900 K": [-482, -288, -115, null]}, "third": {"300 K": [-331, -150, -41, null], "600 K": [-422, -230, -80, null], "900 K": [-476, -281, -113, null]}}, "conductivity_over_relaxation_time_1e18_per_ohm_m_s": {"300 K": [0.1, 1.0, 8.7, null], "600 K": [0.097, 0.95, 8.5, null], "900 K": [0.092, 0.91, 8.2, null]}, "conductivity_over_relaxation_time_by_axis_1e18_per_ohm_m_s": {"best conducting": {"300 K": [0.13, 1.2, 11, null], "600 K": [0.12, 1.2, 11, null], "900 K": [0.11, 1.1, 10, null]}, "second": {"300 K": [0.12, 1.2, 10, null], "600 K": [0.12, 1.1, 10, null], "900 K": [0.11, 1.1, 9.9, null]}, "third": {"300 K": [0.058, 0.57, 4.9, null], "600 K": [0.055, 0.54, 4.7, null], "900 K": [0.052, 0.51, 4.6, null]}}, "undoped_seebeck_coefficient_microvolt_per_K": {"900 K": -599}, "undoped_seebeck_coefficient_with_scattering_by_density_of_states_microvolt_per_K": {"900 K": -816}, "undoped_seebeck_coefficient_by_axis_microvolt_per_K": {"best conducting": {"900 K": -410}, "second": {"900 K": -743}, "third": {"900 K": -797}}, "undoped_conductivity_over_relaxation_time_1e18_per_ohm_m_s": {"900 K": 0.00084}, "undoped_conductivity_over_relaxation_time_by_axis_1e18_per_ohm_m_s": {"best conducting": {"900 K": 0.0012}, "second": {"900 K": 0.00094}, "third": {"900 K": 0.00042}}, "undoped_carriers_of_each_sign_per_cm3": {"900 K": 7800000000000000.0}, "fermi_level_above_the_conduction_band_bottom_eV": {"300 K": [-0.03, 0.05, 0.25, null], "600 K": [-0.12, 0.01, 0.24, null], "900 K": [-0.24, -0.05, 0.22, null]}, "conductivity_mass_in_electron_masses": {"300 K": [0.28, 0.28, 0.32, null], "600 K": [0.29, 0.3, 0.33, null], "900 K": [0.31, 0.31, 0.34, null]}, "seebeck_mass_in_electron_masses": {"300 K": [0.28, 0.28, 0.3, null], "600 K": [0.29, 0.29, 0.31, null], "900 K": [0.3, 0.3, 0.31, null]}, "highest_power_factor_over_relaxation_time_1e10_W_per_m_K2_s": {"300 K": 2.3, "600 K": 6.3, "900 K": 11}, "doping_at_that_power_factor_per_cm3": {"300 K": 1e+19, "600 K": 4e+19, "900 K": 8e+19}, "seebeck_coefficient_at_that_power_factor_microvolt_per_K": {"300 K": -130, "600 K": -134, "900 K": -133}, "gap_of_these_bands_eV": 1.45}, "ground_state": {"method": "r²SCAN+rVV10", "program": "dft", "energy_above_hull_meV_per_atom": 0, "magnetic_order": "none"}, "notes_on_the_results": {"notes": ["The bands have a gap of 1.45 eV, against a gap of 1.53 eV without spin–orbit coupling.", "Within 0.3 eV of their bottom, the conduction bands have minima at Γ (one valley).", "The undoped values hang on the gap, and the coefficient above all on the assumption that electrons and holes have the same relaxation time. At 900 K they hold only for a perfect crystal, since a real one's defects can outnumber so few carriers. At 900 K the coefficient can be tens of μV/K off, since the sums count no state over 18 kT from the Fermi level. At 300 and 600 K the gap is too wide for the sums to give them.", "A null Seebeck coefficient at one doping is where the Fermi level would lie over 0.5 eV beyond the gap, which wasn't calculated.", "The remaining notes are on the crystal's structure and ground state.", "The crystal's relaxation moved far from the starting structure.", "The crystal's strongest bonds, judged by their lengths, formed layers before its relaxation, and now form a three-dimensional network."]}, "run_times": {"this_property": ["r²SCAN single point, 2 runs (14 atoms): 10 s (40 k-points) and 25 s (168 k-points) on 4 vCPUs (AMD EPYC).", "r²SCAN single point with band energies (14 atoms, 40 k-points, bands at 100 k-points): 14 s on 16 vCPUs (AMD EPYC).", "r²SCAN single point with band energies (14 atoms, 40 k-points, bands at 5 k-points): 19 s on 4 vCPUs (AMD EPYC).", "r²SCAN+SOC single point with band energies, 3 runs (14 atoms, 40 k-points): from 36 s (bands at 58 k-points) to 38 s (bands at 106 k-points) on 16 vCPUs (AMD EPYC), summing to 1.9 min.", "BoltzTraP2, band interpolation and Boltzmann transport (14 atoms, 12 bands, 243 irreducible k-points): 5 s on 4 vCPUs (AMD EPYC).", "BoltzTraP2, band interpolation and search for valleys (14 atoms, 12 bands, 243 irreducible k-points): 3 s on 4 vCPUs (AMD EPYC).", "Together these used 37 vCPU-minutes."]}}